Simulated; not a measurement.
{"material": "amorphous Hf₀.₆Be₀.₄O₁.₆ on GaN", "family": "amorphous insulators on GaN and silicon carbide", "design": {"channel": "GaN", "host": "Hf", "guest": "Be", "share": 0.4, "nitrogen": 0}, "what": "one cell of amorphous Hf₀.₆Be₀.₄O₁.₆", "formula": "Be17Hf26O69", "method": "Quenched from the melt with the learned potential PET-MAD, which also gave the vibrations, and relaxed with its cell in r²SCAN (our DFT code). The gap with vibrations is from one snapshot, so its difference from the gap at rest is noisy. A gap is at Γ. It passes over one filled level for every 20 anions, and up to as many empty ones that are spread over fewer than ten atoms. The optical permittivity is from r²SCAN in VASP.", "check_against_measurements": {"summary": "Barriers for holes were compared with 18 photoemission values from three groups, mostly of simple oxides on GaN. A change of insulator within one group's values was 0.63 eV off, against 1.03 eV for predicting no change, but among the metal oxides alone it was hardly better than predicting no change. Barriers for electrons failed the same check (1.6 eV off, no better than no change), and oxynitrides, the interface's own dipole and the other properties are unchecked.", "properties": {"barrier for holes": {"bar": "missed, with an error in a change of 0.63 eV, where 0.5 was allowed and predicting no change gives 1.03", "least_change_taken_as_resolved": "0.65 eV"}}, "failed": {"barrier for electrons": "an error in a change of 1.63 eV, against a bar of 0.50 and 1.60 for predicting no change"}}, "known_limit": "Against 12 measured cases on GaN and SiC, ten of this method's conduction edges were within about 0.8 eV, as often high as low. MgO's was about 3 eV too low, and that of an oxide of Al and Ti 1.5 eV too high. So a change in the barrier for electrons between insulators was no better than predicting none.", "caveats": ["By our own rule, a cell is partly crystallised if its cations' strongest Bragg peak is over half a perfect crystal's. Glassy ones have 0.15 to 0.4 of it, and some lie between.", "The hybrid's gaps of these glasses can miss those of real films by about 2 eV either way. Silica's is 9.9 eV against a measured 8.9 (Afanas'ev and Stesmans, 2000), and MgO's barriers on GaN are 2.3 eV for holes and 0.1 for electrons, against a measured 1.2 and 2.8 (Supardan and colleagues, 2019)."], "quench_ps": 14.4, "partly_crystallised": false, "density_g_cm3": 7.303, "optical_permittivity_zz": 3.663, "gap_ev": {"r2scan": 4.749, "hse06": 5.871, "dielectric_dependent_pbe0": 6.848, "dielectric_dependent_pbe0_with_vibrations": 6.192}, "cations": {"Be": {"anions_around": 3.412, "median_bond_angstrom": 1.575}, "Hf": {"anions_around": 6.423, "median_bond_angstrom": 2.095}}, "largest_force_left_ev_angstrom": 0.042, "structure_from_learned_potential": {"lattice_angstrom": [[11.039, 0.0, 0.0], [0.0, 11.039, 0.0], [0.0, 0.0, 11.039]], "sites_fractional": [["O", 0.7696, 0.8836, 0.6577], ["Be", 0.7232, 0.0243, 0.111], ["Be", 0.0166, 0.5012, 0.3441], ["Be", 0.1206, 0.3788, 0.8933], ["Hf", 0.4849, 0.5473, 0.7119], ["O", 0.1453, 0.2472, 0.9302], ["O", 0.1429, 0.5674, 0.6078], ["O", 0.7798, 0.3621, 0.1629], ["Hf", 0.1345, 0.1855, 0.1066], ["O", 0.3552, 0.4817, 0.8219], ["O", 0.9639, 0.0681, 0.7283], ["Hf", 0.2728, 0.5807, 0.4779], ["Be", 0.5496, 0.077, 0.9621], ["O", 0.3036, 0.0428, 0.8689], ["O", 0.6448, 0.1296, 0.0452], ["O", 0.991, 0.0917, 0.4877], ["O", 0.8416, 0.9314, 0.4124], ["O", 0.685, 0.8235, 0.8451], ["O", 0.3026, 0.2536, 0.4307], ["Be", 0.1316, 0.8196, 0.9048], ["Hf", 0.146, 0.1917, 0.5027], ["Hf", 0.8513, 0.3409, 0.5109], ["Be", 0.9086, 0.3336, 0.2273], ["Be", 0.5055, 0.9072, 0.354], ["O", 0.0624, 0.3363, 0.559], ["O", 0.2466, 0.8059, 0.0071], ["Hf", 0.6233, 0.2339, 0.7517], ["O", 0.9604, 0.2201, 0.1455], ["O", 0.8139, 0.6839, 0.0254], ["Be", 0.0888, 0.4471, 0.6492], ["O", 0.7242, 0.0805, 0.7826], ["Hf", 0.3712, 0.2532, 0.2666], ["O", 0.7441, 0.0916, 0.2478], ["O", 0.5009, 0.1452, 0.8492], ["O", 0.6982, 0.8791, 0.1043], ["O", 0.9146, 0.5014, 0.4309], ["Hf", 0.7976, 0.5512, 0.1595], ["O", 0.2302, 0.8673, 0.2352], ["Hf", 0.8602, 0.4125, 0.8055], ["O", 0.0243, 0.8185, 0.5943], ["Hf", 0.9172, 0.0805, 0.3126], ["O", 0.6621, 0.5695, 0.8342], ["Hf", 0.9178, 0.9505, 0.5865], ["Hf", 0.9944, 0.6243, 0.9411], ["O", 0.9782, 0.4675, 0.2121], ["O", 0.6693, 0.6071, 0.2894], ["O", 0.8377, 0.4852, 0.6357], ["O", 0.8528, 0.0334, 0.0494], ["Hf", 0.3178, 0.974, 0.0339], ["Hf", 0.3064, 0.6126, 0.9295], ["O", 0.3589, 0.6759, 0.6363], ["O", 0.4507, 0.4156, 0.2907], ["O", 0.5132, 0.7503, 0.1299], ["O", 0.3393, 0.5627, 0.1058], ["O", 0.6245, 0.5387, 0.0625], ["Hf", 0.7527, 0.7061, 0.7161], ["Hf", 0.47, 0.8183, 0.5755], ["O", 0.2134, 0.7539, 0.4695], ["O", 0.1404, 0.4904, 0.9792], ["O", 0.4116, 0.4729, 0.541], ["O", 0.5898, 0.6818, 0.6325], ["O", 0.5244, 0.1916, 0.3439], ["O", 0.597, 0.8305, 0.427], ["O", 0.0992, 0.6705, 0.1275], ["Hf", 0.5136, 0.3264, 0.4924], ["O", 0.4637, 0.6847, 0.8811], ["O", 0.8656, 0.7217, 0.241], ["Be", 0.606, 0.0967, 0.2806], ["Hf", 0.394, 0.0597, 0.7116], ["Hf", 0.1194, 0.0812, 0.8279], ["O", 0.4971, 0.1852, 0.6132], ["O", 0.9035, 0.6322, 0.7901], ["O", 0.1567, 0.6832, 0.8378], ["O", 0.6895, 0.342, 0.8994], ["O", 0.3175, 0.9036, 0.6501], ["O", 0.381, 0.6678, 0.3426], ["Be", 0.6534, 0.4739, 0.939], ["Hf", 0.6198, 0.7203, 0.9779], ["Be", 0.6781, 0.9452, 0.7517], ["Hf", 0.8867, 0.8542, 0.0969], ["O", 0.885, 0.4754, 0.9775], ["O", 0.5396, 0.9445, 0.6878], ["O", 0.9969, 0.9352, 0.2232], ["Hf", 0.7586, 0.7646, 0.3814], ["O", 0.1269, 0.1033, 0.2967], ["O", 0.13, 0.0288, 0.0145], ["O", 0.5351, 0.9792, 0.2428], ["O", 0.2155, 0.1353, 0.6624], ["O", 0.219, 0.331, 0.18], ["O", 0.3891, 0.8997, 0.4238], ["Be", 0.5555, 0.892, 0.1334], ["Be", 0.129, 0.9636, 0.2598], ["Be", 0.1854, 0.7776, 0.1341], ["Hf", 0.4935, 0.5886, 0.2258], ["O", 0.6849, 0.3468, 0.4586], ["O", 0.9127, 0.2663, 0.3558], ["O", 0.0438, 0.4157, 0.7807], ["O", 0.8183, 0.6948, 0.5328], ["O", 0.1325, 0.9033, 0.7933], ["O", 0.322, 0.1259, 0.137], ["Be", 0.854, 0.1476, 0.772], ["Be", 0.2962, 0.809, 0.3653], ["O", 0.0012, 0.8092, 0.9652], ["O", 0.1556, 0.5159, 0.3504], ["Be", 0.8798, 0.5746, 0.539], ["Hf", 0.182, 0.7712, 0.6602], ["Hf", 0.1717, 0.5079, 0.1653], ["Hf", 0.8013, 0.2247, 0.0364], ["O", 0.5769, 0.3933, 0.6725], ["O", 0.808, 0.2627, 0.6788], ["O", 0.8962, 0.2359, 0.8829], ["O", 0.4946, 0.954, 0.0074]]}, "structure_after_r2scan": {"lattice_angstrom": [[11.074, 0.032, -0.127], [0.032, 10.944, -0.006], [-0.127, -0.006, 11.067]], "sites_fractional": [["O", 0.77, 0.8851, 0.659], ["Be", 0.724, 0.0246, 0.1154], ["Be", 0.0148, 0.5009, 0.3427], ["Be", 0.1205, 0.3791, 0.8937], ["Hf", 0.4837, 0.5476, 0.7121], ["O", 0.1465, 0.2475, 0.9322], ["O", 0.1446, 0.568, 0.608], ["O", 0.7811, 0.3612, 0.161], ["Hf", 0.1344, 0.1842, 0.1062], ["O", 0.3567, 0.48, 0.8217], ["O", 0.9644, 0.0657, 0.7287], ["Hf", 0.2706, 0.5824, 0.4783], ["Be", 0.551, 0.0765, 0.9619], ["O", 0.306, 0.0446, 0.8698], ["O", 0.6456, 0.1297, 0.0466], ["O", 0.9909, 0.0912, 0.4888], ["O", 0.8405, 0.9305, 0.4121], ["O", 0.6846, 0.8245, 0.8452], ["O", 0.3034, 0.2538, 0.4327], ["Be", 0.1306, 0.8182, 0.9044], ["Hf", 0.1463, 0.1922, 0.5007], ["Hf", 0.8519, 0.3389, 0.5088], ["Be", 0.9104, 0.3324, 0.2247], ["Be", 0.5036, 0.9086, 0.3541], ["O", 0.0638, 0.3373, 0.5577], ["O", 0.2463, 0.8038, 0.0073], ["Hf", 0.6246, 0.2329, 0.7505], ["O", 0.962, 0.2204, 0.1436], ["O", 0.8157, 0.6832, 0.0259], ["Be", 0.0889, 0.4479, 0.6491], ["O", 0.7268, 0.0802, 0.7858], ["Hf", 0.3699, 0.251, 0.2697], ["O", 0.743, 0.0903, 0.2518], ["O", 0.5038, 0.1466, 0.849], ["O", 0.6983, 0.8782, 0.108], ["O", 0.9114, 0.503, 0.4262], ["Hf", 0.7969, 0.5511, 0.1609], ["O", 0.2309, 0.8668, 0.2343], ["Hf", 0.8616, 0.412, 0.8028], ["O", 0.0239, 0.8167, 0.5938], ["Hf", 0.917, 0.0782, 0.3131], ["O", 0.6603, 0.5715, 0.834], ["Hf", 0.9167, 0.9494, 0.5864], ["Hf", 0.9932, 0.624, 0.9413], ["O", 0.9788, 0.4667, 0.2103], ["O", 0.6685, 0.6068, 0.2888], ["O", 0.8429, 0.4835, 0.6319], ["O", 0.8524, 0.0327, 0.0551], ["Hf", 0.3196, 0.9727, 0.034], ["Hf", 0.3058, 0.6103, 0.9293], ["O", 0.3581, 0.6779, 0.6373], ["O", 0.4494, 0.4154, 0.2933], ["O", 0.5121, 0.7507, 0.1299], ["O", 0.3387, 0.5615, 0.1064], ["O", 0.6259, 0.5399, 0.0598], ["Hf", 0.7499, 0.7072, 0.7149], ["Hf", 0.4682, 0.8209, 0.5744], ["O", 0.2139, 0.7571, 0.469], ["O", 0.1396, 0.4898, 0.9812], ["O", 0.412, 0.4757, 0.5412], ["O", 0.5866, 0.6826, 0.633], ["O", 0.5244, 0.1896, 0.3472], ["O", 0.5954, 0.8302, 0.4276], ["O", 0.0973, 0.6721, 0.1276], ["Hf", 0.5141, 0.3282, 0.4931], ["O", 0.46, 0.6869, 0.8818], ["O", 0.8655, 0.7204, 0.243], ["Be", 0.6059, 0.0965, 0.2823], ["Hf", 0.3932, 0.0628, 0.7128], ["Hf", 0.1213, 0.083, 0.8265], ["O", 0.496, 0.1864, 0.6136], ["O", 0.8994, 0.6297, 0.7907], ["O", 0.1548, 0.6816, 0.8378], ["O", 0.6909, 0.3421, 0.8976], ["O", 0.3173, 0.9063, 0.6484], ["O", 0.3795, 0.6686, 0.3424], ["Be", 0.6564, 0.4748, 0.9377], ["Hf", 0.6171, 0.7229, 0.9763], ["Be", 0.6787, 0.9461, 0.7521], ["Hf", 0.8883, 0.8518, 0.0974], ["O", 0.8859, 0.473, 0.975], ["O", 0.5397, 0.9466, 0.6875], ["O", 0.9987, 0.9328, 0.2258], ["Hf", 0.7562, 0.7646, 0.3793], ["O", 0.1286, 0.1027, 0.2999], ["O", 0.1323, 0.0271, 0.013], ["O", 0.5342, 0.9789, 0.2425], ["O", 0.2142, 0.1368, 0.6627], ["O", 0.2178, 0.3304, 0.1818], ["O", 0.3878, 0.9039, 0.4219], ["Be", 0.5566, 0.8915, 0.1342], ["Be", 0.1305, 0.9625, 0.2624], ["Be", 0.1854, 0.7781, 0.1325], ["Hf", 0.491, 0.5897, 0.2271], ["O", 0.6847, 0.3467, 0.4586], ["O", 0.9152, 0.2665, 0.3538], ["O", 0.0449, 0.4159, 0.7797], ["O", 0.8131, 0.6948, 0.5325], ["O", 0.1365, 0.9031, 0.7939], ["O", 0.321, 0.1239, 0.1388], ["Be", 0.8554, 0.1464, 0.7714], ["Be", 0.2955, 0.8102, 0.3644], ["O", 0.0004, 0.8111, 0.9633], ["O", 0.1536, 0.5155, 0.3515], ["Be", 0.8779, 0.5747, 0.5354], ["Hf", 0.183, 0.7728, 0.6613], ["Hf", 0.1717, 0.5085, 0.1674], ["Hf", 0.8023, 0.2243, 0.0329], ["O", 0.5801, 0.3955, 0.6712], ["O", 0.8084, 0.2595, 0.676], ["O", 0.8987, 0.2341, 0.8822], ["O", 0.496, 0.9527, 0.0056]]}, "run_times": ["r²SCAN and HSE06 on the channel's crystal in our DFT code (4 atoms): 11 s on 16 vCPUs (Intel Xeon).", "melt, quench and vibrations of the glass with PET-MAD, 6 runs (112 atoms): 1,056 to 1,323 s each on 4 vCPUs (Intel Xeon).", "r²SCAN relaxation of the glass in our DFT code, 6 runs (112 atoms): 329 to 565 s each on 16 vCPUs (Intel Xeon).", "levels of the glass in our DFT code, once with HSE06 and twice with dielectric-dependent PBE0, 6 runs (112 atoms): 555 to 1,049 s each on 16 vCPUs (Intel Xeon).", "melt and quench of the insulator on the channel with PET-MAD, 10 runs (294 atoms): 587 to 2,249 s each on 16 vCPUs (AMD EPYC, Intel Xeon).", "r²SCAN relaxation of the stack in our DFT code, 10 runs (384 atoms): 339 to 1,021 s each on 16 vCPUs (Intel Xeon)."]}